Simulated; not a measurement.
{"formula": "InHfTaO6", "space_group": "P-31c", "property": "relaxed structure and formation energy", "method": {"name": "r²SCAN", "program": "dft", "known_error": "On oxides and halides in our tests, it missed measured formation enthalpies by 0.07 eV per atom and volumes by 1% on average. Its competing phases and elements may have used any of our builds. Put on one zero, their energies agreed within 0.13 meV per atom in nine of ten, but about one magnetic run in fifty ended in another state."}, "notes": ["A learned potential took the relaxation's first steps, and DFT finished it. No distortion of lower symmetry was looked for, except any that an order of spins or orbitals brings, so the crystal may be unstable against one.", "The values with spin–orbit coupling rest on a further run, with no atom moved. All the others leave it out.", "The hull is built from a list of measured and predicted phases of these elements, in the same method. Most of those were relaxed by a learned potential and then loosely by DFT, which in a few left the potential's cell as it was.", "In our tests the cohesive energies of 22 transition metals missed by 0.4 eV per atom on average, and a compound carries its elements' errors in proportion.", "Our list of phases has no other structure of this formula, so none was compared.", "In a wide-gap oxide of Ti, V, Nb, Ta, Mo or W, the gap in r²SCAN is typically 0 to 15% below the measured edge of absorption, by our tests."], "values": {"formation_energy_eV_per_atom": -2.924, "energy_above_hull_meV_per_atom": 98, "cohesive_energy_eV_per_atom": 6.68, "band_gap_eV": 3.6, "gap_is_direct": false, "least_direct_gap_eV": 3.75, "density_g_per_cm3": 8.53, "volume_Å3_per_atom": 12.34, "magnetic_order": "none", "formation_energy_with_spin_orbit_eV_per_atom": -2.92, "band_gap_with_spin_orbit_eV": 3.6, "least_direct_gap_with_spin_orbit_eV": 3.75, "dimensions_of_bonding": 3, "is_polar": false, "nearest_neighbours_Å": {"Ta–O": 1.99, "Hf–O": 2.08, "In–O": 2.21}, "neighbours": {"In": "6 O at 2.21 Å [InO₆ octahedron]", "Hf": "6 O at 2.08 Å [HfO₆ octahedron, angles 80 to 96°]", "Ta": "6 O at 1.99 Å [TaO₆ octahedron, angles 84 to 94°]", "O": "1 Ta at 1.99 Å, 1 Hf at 2.08 Å and 1 In at 2.21 Å"}, "shortest_distances_of_other_pairs_Å": {"Hf–Ta": 3.06, "In–Hf": 3.82, "In–Ta": 3.82}, "lowest_mixture_of_other_formulas": [{"formula": "InTaO4", "space_group": "P2/c", "share_of_atoms": 0.667, "formation_energy_eV_per_atom": -2.632, "structure_is_from": "the Materials Project"}, {"formula": "HfO2", "space_group": "P2_1/c", "share_of_atoms": 0.333, "formation_energy_eV_per_atom": -3.802, "structure_is_from": "the Materials Project"}], "energy_above_that_mixture_meV_per_atom": 98}, "structure": {"cell": {"a": 5.307, "c": 9.105}, "sites": [["In", "2b", 0, 0, 0], ["Hf", "2c", "1/3", "2/3", 0.25], ["Ta", "2d", "2/3", "1/3", 0.25], ["O", "12i", 0.013, 0.3541, 0.6331]], "relaxed_in": "r²SCAN", "before_relaxation": {"source": "a calculated one from the Alexandria database", "space_group": "P-31c", "cell": {"a": 5.347, "c": 9.234}, "sites": [["In", "2b", 0, 0, 0], ["Hf", "2c", "1/3", "2/3", 0.25], ["Ta", "2d", "2/3", "1/3", 0.25], ["O", "12i", 0.0116, 0.3547, 0.6339]]}}, "notes_on_the_results": {"notes": ["Through its 6 O, In shares corners with 6 Hf and 6 Ta. Through its 6 O, Hf shares edges with 3 Ta, and corners with 6 In. Through its 6 O, Ta shares edges with 3 Hf, and corners with 6 In.", "The formation energy is relative to tetragonal In, hcp Hf, bcc Ta and O₂ molecules.", "No moments survive from a start with parallel spins.", "The band gap is indirect, from Γ to a point near k = (0.33, 0.33, 0.49). The least direct gap lies at a point near k = (0.66, −0.33, 0.41). Here k is in the reciprocal axes of the conventional cell."]}, "run_times": {"relaxation_and_ground_state": ["The learned potential PET-MAD, first guess at the structure, which DFT may not use (18 atoms): 15 s on 4 vCPUs (AMD EPYC).", "r²SCAN single point, 3 runs (18 atoms): from 10 s (48 k-points) to 15 s (196 k-points) on 4 vCPUs, summing to 38 s.", "r²SCAN relaxation (18 atoms, 48 k-points, 5 steps): 14 s on 4 vCPUs (AMD EPYC).", "r²SCAN single point with band energies (18 atoms, 48 k-points, bands at 52 k-points): 7 s on 16 vCPUs (AMD EPYC).", "r²SCAN single point with band energies, 2 runs (18 atoms, 48 k-points): 13 s (bands at 28 k-points) and 16 s (bands at 42 k-points) on 4 vCPUs (AMD EPYC).", "r²SCAN+SOC single point with band energies (18 atoms, 48 k-points, bands at 12 k-points): 10 s on 16 vCPUs (AMD EPYC).", "Together these used 11 vCPU-minutes."]}}